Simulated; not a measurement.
{"formula": "Fe2Pd3Pt4", "space_group": "C2/m", "property": "Bader charges", "method": {"name": "r²SCAN, with Bader's analysis of the density", "program": "our DFT code", "known_error": "In our tests on over 100 crystals, our DFT code's and VASP's mean charges of an element differed by 0.01 e in the median, and by about 0.3 e at most, in perchlorates, where our DFT code's match a calculation with all the electrons."}, "notes": ["A Bader charge is not an oxidation state: in a salt it's usually smaller, and in an alloy it also counts how the atoms share the space.", "Our own script averages the atoms' charges, and gives any maximum of the density on a bond between two like atoms of a non-metal or metalloid to those atoms.", "Electrons between the atoms, as in an electride, count as an atom's unless the density has a maximum there.", "The values leave out spin–orbit coupling.", "The remaining notes are on the crystal's structure and ground state.", "r²SCAN puts the magnetic metals Cr, Fe and Co too low in energy beside many of their compounds, so one that has been made can seem unstable, most of all where that element is among its competing phases.", "r²SCAN can give a metal moments that are too large, or that the real one lacks, and can choose the wrong order."], "structure": {"cell": {"a": 8.628, "b": 3.905, "c": 8.206, "beta": 107.91}, "sites": [["Fe", "4i", 0.3326, 0, 0.7801], ["Pd", "2a", 0, 0, 0], ["Pd", "4i", 0.332, 0, 0.4482], ["Pt", "4i", 0.0031, 0, 0.6704], ["Pt", "4i", 0.3333, 0, 0.1105]], "relaxed_in": "r²SCAN", "starting_structure": "a calculated one from the Alexandria database"}, "values": {"mean_charges_e": {"Fe": 0.96, "Pd": -0.08, "Pt": -0.42}, "mean_basin_volumes_Å3": {"Fe": 10.0, "Pd": 14.5, "Pt": 17.0}}, "ground_state": {"method": "r²SCAN", "program": "our DFT code", "energy_above_hull_meV_per_atom": 16, "magnetic_order": "ferromagnetic"}, "run_times": {"this_property": ["Our DFT code, r²SCAN single point with Bader charges (9 atoms, 784 k-points, spin-polarised): 56 s on 16 vCPUs (AMD EPYC)."]}}